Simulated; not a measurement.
{"formula": "Ba3V4O13", "space_group": "C2/c", "property": "core-level shift in X-ray photoemission", "of": {"line": "O 1s", "reference": "IrO₂, in space group 136"}, "method": {"name": "r²SCAN without spin–orbit coupling, with a core electron taken out of one atom in a supercell of 40 atoms, and the valence electrons relaxed (ΔSCF). Our own script subtracts the reference crystal's result", "program": "VASP 6.6.1, with our DFT code and pydefect 0.10.1 for a charged supercell's images", "known_error": "In our tests on 16 lines of oxides with a gap, 11 shifts were 0.4 to 1.5 eV above the measured ones, by 1.1 on average, and the others, which were Ti's and those of the narrow-gap Bi₂O₂Se, were up to 0.8 below them."}, "notes": ["The hole leaves the supercell charged. The screening part includes a correction of +0.70 eV for its periodic images, with the electrons' permittivity of 3.2 to 3.4 that our DFT code gives in r²SCAN.", "Counted from the valence band's top, as the known error's measurements of such crystals are too, a shift tells as much of that top as of the atom's charge. Counted from the Fermi level, as most spectra are, the line would lie higher by up to that top's real distance from the conduction band. The top is r²SCAN's, whose error differs between kinds of state, so a small shift between two crystals with unlike tops may be the functional's.", "The sites of O are numbered as the structure lists them, and a value without a site is the mean over its atoms.", "A positive shift is a higher binding energy than the reference's. The initial-state part is from the level's depth in the ground state, and the screening part is positive where the hole is screened less well than in the reference. Satellites, vibrations and surfaces are left out.", "The level's depth is from the crystal's own cell, and the screening part from two runs of the supercell with the same settings, with the hole and without. There the hole's atom is a species of its own, and the others may have softer PAW files.", "The reference was calculated at its measured structure.", "The remaining notes are on the crystal's structure and ground state.", "In our tests on thirteen oxides of pentavalent V, the gap in r²SCAN was from 13% narrower than the measured one to 30% wider, and more often wider."], "values": {"binding_energy_from_the_valence_band_top_eV": 528.01, "binding_energy_shift_eV": -1.99, "initial_state_part_eV": -3.41, "screening_part_eV": 1.42, "binding_energy_from_the_valence_band_top_by_site_eV": {"O1": 528.71, "O2": 527.69, "O3": 528.48, "O4": 527.69, "O5": 527.67, "O6": 528.11, "O7": 528.08}, "binding_energy_shift_by_site_eV": {"O1": -1.29, "O2": -2.31, "O3": -1.52, "O4": -2.31, "O5": -2.33, "O6": -1.89, "O7": -1.92}, "initial_state_part_by_site_eV": {"O1": -2.8, "O2": -3.69, "O3": -3.0, "O4": -3.74, "O5": -3.75, "O6": -3.27, "O7": -3.32}, "screening_part_by_site_eV": {"O1": 1.51, "O2": 1.38, "O3": 1.48, "O4": 1.43, "O5": 1.42, "O6": 1.38, "O7": 1.4}, "counted_from": "the valence band's top", "reference_counted_from": "the Fermi level"}, "structure": {"cell": {"a": 15.964, "b": 8.874, "c": 10.247, "beta": 111.58}, "sites": [["Ba", "4e", 0, 0.0998, 0.25], ["Ba", "8f", 0.2029, 0.1713, 0.6899], ["V", "8f", 0.0904, 0.1931, -0.0018], ["V", "8f", 0.1108, 0.4767, 0.3647], ["O", "4e", 0, 0.4227, 0.25], ["O", "8f", 0.0198, 0.1584, 0.5459], ["O", "8f", 0.1105, 0.3937, -0.0062], ["O", "8f", 0.1298, 0.0963, 0.8914], ["O", "8f", 0.1438, 0.138, 0.1659], ["O", "8f", 0.1619, 0.3184, 0.4356], ["O", "8f", 0.1669, 0.4516, 0.7729]], "relaxed_in": "r²SCAN", "starting_structure": "a measured one from the Crystallography Open Database"}, "ground_state": {"method": "r²SCAN", "program": "our DFT code", "energy_above_hull_meV_per_atom": 2, "magnetic_order": "none"}, "run_times": {"this_property": ["Our DFT code, r²SCAN DFPT permittivity and Born charges with their ground state (40 atoms, 18 k-points): 6.0 min on 16 vCPUs (AMD EPYC).", "pydefect, image-charge correction: 3 s on 4 vCPUs (AMD EPYC).", "Its runs, timed or not, include those on its reference."]}}